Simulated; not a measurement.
{"formula": "Sc6Co7Al16", "space_group": "Fm-3m", "property": "relaxed structure and formation energy", "method": {"name": "r²SCAN", "program": "dft", "known_error": "On alloys and other crystals with few anions or none in our tests, it missed measured formation enthalpies by 0.05 eV per atom and volumes by 1.5% on average. Its competing phases and elements may have used any of our builds. Put on one zero, their energies agreed within 0.13 meV per atom in nine of ten, but about one magnetic run in fifty ended in another state."}, "notes": ["A learned potential took the relaxation's first steps, and DFT finished it. No distortion of lower symmetry was looked for, except any that an order of spins or orbitals brings, so the crystal may be unstable against one.", "The hull is built from a list of measured and predicted phases of these elements, in the same method. Most of those were relaxed by a learned potential and then loosely by DFT, which in a few left the potential's cell as it was.", "In our tests the cohesive energies of 22 transition metals missed by 0.4 eV per atom on average, and a compound carries its elements' errors in proportion.", "The states at the Fermi level are averaged over about 0.1 eV.", "A label such as Co1 counts that element's sites, in the structure's order.", "The formation energy is relative to hcp Sc (ferromagnetic in r²SCAN, unlike the real metal; the moments lower that metal by about 40 meV per Sc atom), ferromagnetic fcc Co (lower in r²SCAN than its usual form) and fcc Al.", "Our list of phases has no other structure of this formula, so none was compared.", "r²SCAN puts the magnetic metals Cr, Fe and Co too low in energy beside many of their compounds, so one that has been made can seem unstable, most of all where that element is among its competing phases. In our tests, the formation energies of CoSb, Co₂P, Zr₂Co, HfCo₂, FeGe, FeSi and Cr₃Si lay about 0.1 to 0.2 eV per atom above measured ones, but those of Pt's alloys with Cr or Fe (CrPt₃, FePt, FePt₃ and Fe₃Pt) lay about as far below."], "values": {"formation_energy_eV_per_atom": -0.543, "energy_above_hull_meV_per_atom": 0, "cohesive_energy_eV_per_atom": 4.5, "band_gap_eV": 0.0, "states_at_fermi_level_per_eV_per_atom": 0.37, "unenhanced_sommerfeld_coefficient_mJ_per_K2_per_mol_of_atoms": 0.88, "density_g_per_cm3": 4.3, "volume_Å3_per_atom": 14.83, "magnetic_order": "none", "dimensions_of_bonding": 3, "is_polar": false, "nearest_neighbours_Å": {"Co–Al": 2.45, "Sc–Al": 2.87}, "neighbours": {"Sc": "8 Al (4 at 2.87 and 4 at 2.91 Å), 4 Co at 3.04 Å and 4 Sc at 3.50 Å", "Co1": "8 Al at 2.47 Å [cube]", "Co2": "8 Al (4 at 2.45 and 4 at 2.64 Å) and 4 Sc at 3.04 Å [icosahedron]", "Al1": "4 Co (1 at 2.47 and 3 at 2.64 Å), 6 Al (3 at 2.69 and 3 at 2.85 Å) and 3 Sc at 2.91 Å", "Al2": "3 Co at 2.45 Å, 6 Al (3 at 2.69 and 3 at 2.80 Å) and 3 Sc at 2.87 Å [icosahedron]"}, "lowest_mixture_of_other_formulas": [{"formula": "Sc2CoAl3", "space_group": "P6_3/mmc", "share_of_atoms": 0.466, "formation_energy_eV_per_atom": -0.536, "structure_is_by_analogy": true}, {"formula": "Sc2Co3Al9", "space_group": "Cmcm", "share_of_atoms": 0.362, "formation_energy_eV_per_atom": -0.539, "structure_is_from": "the Materials Project"}, {"formula": "CoAl", "space_group": "Pm-3m", "share_of_atoms": 0.172, "formation_energy_eV_per_atom": -0.537, "structure_is_from": "the Materials Project"}], "energy_above_that_mixture_meV_per_atom": -6}, "structure": {"cell": {"a": 11.983}, "sites": [["Sc", "24e", 0.2936, 0, 0], ["Co", "4a", 0, 0, 0], ["Co", "24d", 0, 0.25, 0.25], ["Al", "32f", 0.1189, 0.1189, 0.1189], ["Al", "32f", 0.3327, 0.3327, 0.3327]], "relaxed_in": "r²SCAN", "before_relaxation": {"source": "a guess, made by putting other elements into another crystal's structure, and relaxing or resizing it with learned potentials", "space_group": "Fm-3m", "cell": {"a": 11.981}, "sites": [["Sc", "24e", 0.2958, 0, 0], ["Co", "4a", 0, 0, 0], ["Co", "24d", 0, 0.25, 0.25], ["Al", "32f", 0.119, 0.119, 0.119], ["Al", "32f", 0.3331, 0.3331, 0.3331]]}}, "notes_on_the_results": {"notes": ["The relaxed crystal is itself among the listed phases, one built by analogy with a form of Ti₆Co₇Al₁₆.", "No lower state came from starting with parallel or opposed spins."]}, "run_times": {"relaxation_and_ground_state": ["The learned potential PET-OMat, first guess at the structure, which DFT may not use (29 atoms): 11 s on 4 vCPUs (AMD EPYC).", "r²SCAN single point, 3 runs (29 atoms): from 13 s (5×5×5 k-mesh, light settings) to 28 s (3×3×3 k-mesh, spin-polarised) on 4 vCPUs (AMD EPYC), summing to 54 s.", "r²SCAN single point, 9 runs: from 8 s (29 atoms, 6×6×6 k-mesh) to 2.4 min (58 atoms, 54 k-points, spin-polarised, light settings) on 16 vCPUs (AMD EPYC), summing to 6.7 min.", "r²SCAN relaxation (29 atoms, 5×5×5 k-mesh, 4 steps): 10 s on 16 vCPUs (AMD EPYC).", "r²SCAN single point with band energies (29 atoms, 5×5×5 k-mesh, bands at 29 k-points): 11 s on 16 vCPUs (AMD EPYC).", "Together these used 2.0 vCPU-hours."]}}